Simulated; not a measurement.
{"formula": "Mg14CoBi", "space_group": "P-6m2", "property": "electric field gradients and quadrupole couplings", "method": {"name": "r²SCAN", "program": "dft", "known_error": "In our tests on 74 crystals, none a known magnet or with a U, 83 quadrupole couplings lay typically 10% from the measured ones, but small ones can be far off, and in four salts with nearly degenerate d orbitals Fe's Mössbauer splittings were mostly 1.6 to 3 times too large."}, "notes": ["The gradients are for atoms at rest. Vzz is the tensor's principal value of largest size. A coupling is the size of eQVzz/h, for the isotope's tabulated quadrupole moment Q (Stone, IAEA, INDC(NDS)-0833, 2021, and for Bi arXiv:2503.19488). A site's number counts its element's sites in the structure's order. The gradients are calculated with harder PAW data than usual, which can change the gradients at elements other than Bi by about a tenth.", "Spin–orbit coupling is left out, which can move the gradients at and beside Bi. In our tests it moved some heavy elements' by next to nothing, and Bi's in Bi₂Se₃ by over half.", "The remaining notes are on the crystal's structure and ground state.", "r²SCAN puts the magnetic metals Cr, Fe and Co too low in energy beside many of their compounds, so one that has been made can seem unstable, most of all where that element is among its competing phases.", "r²SCAN can give a metal moments that are too large, or that the real one lacks, and can choose the wrong order."], "caution": "Some of these results are doubtful; see the notes after them.", "values": {"sites": {"Mg1": {"Vzz_1e21_V_per_m2": 0.07, "asymmetry": 0.18, "isotope": "25Mg", "quadrupole_coupling_size_MHz": 0.347, "highest_NQR_line_MHz": 0.104}, "Mg2": {"Vzz_1e21_V_per_m2": -0.33, "asymmetry": 0.23, "isotope": "25Mg", "quadrupole_coupling_size_MHz": 1.6, "highest_NQR_line_MHz": 0.474}, "Mg3": {"Vzz_1e21_V_per_m2": 0.84, "asymmetry": 0.48, "isotope": "25Mg", "quadrupole_coupling_size_MHz": 4.06, "highest_NQR_line_MHz": 1.17}, "Mg4": {"Vzz_1e21_V_per_m2": 0.65, "asymmetry": 0.47, "isotope": "25Mg", "quadrupole_coupling_size_MHz": 3.12, "highest_NQR_line_MHz": 0.9}, "Co": {"Vzz_1e21_V_per_m2": -2.78, "asymmetry": 0.11, "isotope": "59Co", "quadrupole_coupling_size_MHz": 28.2, "highest_NQR_line_MHz": 6.04}, "Bi": {"Vzz_1e21_V_per_m2": 15.2, "asymmetry": 0.0, "Vzz_axis": "along c", "isotope": "209Bi", "quadrupole_coupling_size_MHz": 155, "highest_NQR_line_MHz": 25.8}}}, "structure": {"cell": {"a": 6.296, "c": 10.201}, "sites": [["Mg", "2g", 0, 0, 0.252], ["Mg", "3j", 0.8358, 0.1642, 0], ["Mg", "3k", 0.8326, 0.1674, 0.5], ["Mg", "6n", 0.4972, 0.5028, 0.2339], ["Co", "1c", "1/3", "2/3", 0], ["Bi", "1d", "1/3", "2/3", 0.5]], "relaxed_in": "r²SCAN", "starting_structure": "a calculated one from the Alexandria database"}, "ground_state": {"method": "r²SCAN", "program": "dft", "energy_above_hull_meV_per_atom": 102, "magnetic_order": "antiferromagnetic"}, "notes_on_the_results": {"notes": ["At Bi, a coarser mesh of k-points changes the gradient by 14%.", "By Löwdin's projections, Bi's p orbital along the axis of Vzz holds 1.54 electrons, and the two across it 1.56 each on average. These counts move charge from anions to cations, so they compare only between sites with like neighbours, and to about 0.03 electron. In our tests an imbalance of under 0.2 electron followed the gradient poorly.", "At Mg1, Mg2, Mg3, Mg4 and Co, a coarser mesh of k-points may change the gradient by up to a quarter, or by 0.04 × 10²¹ V/m² where it is small.", "The gradients are those of the magnetic state, whose order, uneven filling of the orbitals or slight distortion can give a site a gradient or an asymmetry that the structure's symmetry forbids. Where it makes a site's atoms differ, the largest is given. Vzz runs from −0.33 to +0.31 at Mg2 and from +0.61 to +0.65 at Mg4. An NQR line leaves out the hyperfine field of that order, which would split it.", "The remaining notes are on the crystal's structure and ground state.", "In its magnetic order, a distortion strains the crystal by up to 0.2% and shifts atoms by up to 0.02 Å, which is averaged out in the structure that is given."]}, "run_times": {"this_property": ["r²SCAN single point with electric field gradients, 2 runs (32 atoms, spin-polarised, 800 eV cutoff): 5.6 min (80 k-points) and 7.5 min (160 k-points) on 16 vCPUs (Intel Xeon).", "r²SCAN single point (32 atoms, 324 k-points, spin-polarised): 11 min on 16 vCPUs (Intel Xeon).", "Together these used 6.5 vCPU-hours."]}}